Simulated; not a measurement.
{"formula": "FeScO3", "space_group": "P6_3cm", "property": "effective masses", "method": {"name": "r²SCAN+U without spin–orbit coupling or phonons, as the bare bands' conductivity masses, averaged over each edge's carriers at 300 K", "program": "The DFT code and BoltzTraP2 26.3.1"}, "notes": ["A carrier's mass is the harmonic mean over directions.", "The distance to the next band is the least at one k-point, among the states within 0.1 eV of the edge.", "The masses are averaged over magnetic domains.", "The moments are held in their order, which a real crystal may have lost at 300 K. Another order, even of nearly the same energy, can halve or double a heavy mass.", "Values are capped at 50 mₑ. A heavier mass is only rough, and the interpolation's noise can make it far too light.", "These masses can depend strongly on the U, and with the same U two codes differed by a quarter in one of our tests. Real carriers in such a crystal may hop as small polarons, which are left out.", "The remaining notes are on the crystal's structure and ground state.", "A non-collinear magnetic order, of which none was calculated, may be lower.", "In our tests on oxides, the gap in r²SCAN with a U missed measured ones by 0.5 eV on average, and was about as often too wide as too narrow.", "r²SCAN+U can choose the wrong magnetic order, or give one to a crystal that really has none."], "caution": "Some of these results are doubtful; see the notes after them.", "values": {"electron_mass_mₑ": 6.6, "electron_masses_by_direction_mₑ": {"in the ab plane": 4.5, "along c": "over 50"}, "electron_density_of_states_mass_mₑ": 19, "effective_density_of_conduction_states_at_300_K_per_cm3": 2.1e+21, "distance_to_the_next_conduction_band_of_its_spin_eV": 0.0, "hole_mass_mₑ": 3.0, "hole_masses_by_direction_mₑ": {"in the ab plane": 4.8, "along c": 1.8}, "hole_density_of_states_mass_mₑ": 8.8, "effective_density_of_valence_states_at_300_K_per_cm3": 6.6e+20, "distance_to_the_next_valence_band_of_its_spin_eV": 0.0}, "structure": {"cell": {"a": 5.763, "c": 11.605}, "sites": [["Fe", "6c", 0.3338, 0, 0], ["Sc", "2a", 0, 0, 0.2264], ["Sc", "4b", "1/3", "2/3", 0.2657], ["O", "2a", 0, 0, 0.027], ["O", "4b", "1/3", "2/3", 0.4785], ["O", "6c", 0.306, 0, 0.8307], ["O", "6c", 0.3617, 0, 0.1668]], "relaxed_in": "r²SCAN+U (U = 2.5 eV on Fe)", "starting_structure": "a calculated one from the Materials Project"}, "ground_state": {"method": "r²SCAN+U", "program": "dft", "energy_above_hull_meV_per_atom": 23, "magnetic_order": "antiferromagnetic"}, "notes_on_the_results": {"notes": ["Electrons: 4.46 mₑ in the ab plane and 300 along c, with a harmonic mean of 6.64. Their density-of-states mass, with all bands and valleys, is 19.3 mₑ. At the edge's own wavevector, the next band of its spin lies 0.01 eV higher. Among the states within 0.1 eV of the edge, that vertical distance falls to zero.", "The magnetic cell is twice as large as the crystal's primitive cell. That folds the bands, so the next band can be the same one, brought from another wavevector.", "The remaining notes are on the crystal's structure and ground state.", "In rougher runs, whose k-points may differ, another magnetic order lies only 0.3 meV per Fe below the one that is given, and has a gap in r²SCAN+U that is about 0.4 eV narrower.", "In its magnetic order, a distortion shifts atoms by up to 0.02 Å, which is averaged out in the structure that is given."], "on_the_method": {"known_error": "We have no test on magnets or on bands as narrow as its electrons' and holes', whose masses depend strongly on the functional and the U, and whose real carriers often hop as small polarons."}}, "run_times": {"this_property": ["r²SCAN+U single point with band energies, 11 runs (60 atoms, 96 k-points, spin-polarised): from 99 s (bands at 2 k-points) to 25 min (bands at 157 k-points) on 16 vCPUs (Intel Xeon), summing to 1.9 h.", "BoltzTraP2, band interpolation and Boltzmann transport (60 atoms, 30 bands, 647 irreducible k-points): 14 s on 4 vCPUs (AMD EPYC).", "Together these used 30 vCPU-hours."]}}